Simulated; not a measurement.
{"formula": "Mg2GeSe4", "space_group": "Pnma", "property": "point defect", "of": {"defect": "Mg vacancy", "site": ["Mg", "4c", 0.2312, 0.25, 0.4968]}, "method": {"name": "HSE06 supercell at one k-point, with the atoms held where r²SCAN left them after a search in PBEsol, and corrected for its size", "program": "VASP 6.6.1, with our DFT code for the band gap and the permittivities, and pydefect 0.10.1 for the correction", "known_error": "This sort of defect wasn't checked systematically, but donors' levels deeper than 0.1 eV were 0.3 eV from measured ones on average, and anion vacancies' 0.5 eV; it binds localised holes less deeply than our study in r²SCAN, by up to 2 eV in the widest gaps."}, "notes": ["At a charge of 0 or above, the vacancy's holes can bond the anions around it in many ways. So further starting structures brought those anions together, or moved one towards the empty site. The most promising new structures, if any, were also relaxed in r²SCAN, and count where it finds them clearly lower. A still lower one isn't ruled out.", "The remaining notes are on the crystal's structure and ground state.", "The gap in r²SCAN is typically 20 to 30% too narrow, by our tests."], "caution": "Some of these results are doubtful; see the notes after them.", "values": {"host_band_gap_eV": 2.43, "stable_charges": [2, 0, -2], "further_charges_may_be_stable": true, "transition_levels": [{"charges": "+2/0", "above_valence_band_eV": 0.34, "below_conduction_band_eV": 2.08}, {"charges": "0/-2", "above_valence_band_eV": 0.93, "below_conduction_band_eV": 1.5}]}, "structure": {"cell": {"a": 13.503, "b": 7.856, "c": 6.341}, "sites": [["Mg", "4a", 0, 0, 0], ["Mg", "4c", 0.2312, 0.25, 0.4968], ["Ge", "4c", 0.4116, 0.25, 0.9108], ["Se", "4c", 0.0709, 0.25, 0.748], ["Se", "4c", 0.4073, 0.25, 0.2787], ["Se", "8d", 0.168, 0.5157, 0.2458]], "relaxed_in": "r²SCAN", "starting_structure": "a calculated one from the Materials Project"}, "ground_state": {"method": "r²SCAN", "program": "our DFT code", "energy_above_hull_meV_per_atom": 0, "magnetic_order": "none"}, "notes_on_the_results": {"notes": ["Charges from +4 to −2 were calculated, in a supercell of 56 atoms whose images lie 10.1 Å apart. There, at one mean-value k-point, away from Γ, VASP relaxed 58 defect structures with PBEsol, and then, with r²SCAN, the best at each charge that the defect held. A relaxation stops, often at its first step in the second functional, once it is predicted to gain under 4 meV more in the first or 8 meV in the second, and that gain is counted. One that runs out of steps may have up to 50 meV left. The size correction (after Kumagai and Oba) uses a static permittivity of 9.8 to 11.5 by axis. Of two sites it is on the one that is lowest at a charge of −2, by 0.32 eV in PBEsol. Its other charges were started only there, and on another site its levels may differ.", "VASP then ran HSE06 on eight of the defect's structures and on the perfect cell, with the atoms held. Those are the states that were stable in r²SCAN or might become so, and the hybrid hasn't tested any other charge. The valence-band top is the perfect cell's highest level, moved by r²SCAN's step from its k-point to the true top, and the gap of 2.4 eV is HSE06's by our DFT code.", "As the Fermi level rises through the gap, the defect's charge goes from +2 to 0, then −2. (+2/0) lies 0.34 eV above the valence-band top and 2.08 eV below the conduction-band bottom. It takes more than one electron at once, but there the charge +1 lies 0.07 eV higher, so near that a negative U isn't shown. (0/−2) lies 0.93 eV above the valence-band top and 1.50 eV below the conduction-band bottom. It takes more than one electron at once (negative U), and there the charge −1 lies 0.23 eV higher.", "Counting from the valence-band top, the study from r²SCAN's energies, in the same gap, has (+2/+1) at 0.34 eV; (+1/0) at 0.41 eV; (0/−1) at 0.79 eV; (−1/−2) at 0.99 eV. That study's energy at a charge of −1 isn't plain r²SCAN's, whose self-interaction tends to spread a carrier. The trapped hole's energy is taken from its orbital, as calculated in the same structure without that carrier. Not all of that study's levels are settled.", "At a charge of −2, its 6 nearest Se (at first 2.69 to 2.78 Å away) move about 0.05 Å outwards. At a charge of 0, its 6 nearest Se (at first 2.69 to 2.78 Å away) move by up to 0.2 Å outwards and 0.6 Å inwards, and two Se have formed a bond of 2.37 Å. At a charge of +2, one Se atom nearby moves 2.3 Å, into the empty site, and then has 3 Se at 2.38 to 2.78 Å.", "With self-interaction taken out, the study in r²SCAN traps a hole 0.99 eV from the valence-band top, at a charge of −1. Methods can differ by half an eV or more on such a carrier, even on one structure.", "At a charge of +2 it has in effect become Se on Mg's site beside a vacancy of Se. No barrier to that change was calculated, so a plain vacancy may persist, with other levels. Only the nearest neighbours are listed, so longer bonds may be left out.", "The study in r²SCAN has these doubts, which the hybrid hasn't tested. With the Fermi level at the valence-band top, Ge on Mg's site and a distant vacancy of Ge together cost 1.4 eV less, so there this vacancy may turn into such a pair.", "HSE06 often makes so wide a gap too narrow, by a few tenths of an eV or, in the widest, by over 2 eV, so levels may lie further from one edge or both than is given, and one just inside the true gap may be missed.", "The remaining notes are on the crystal's structure and ground state.", "Learned potentials relaxed some other structures of this formula and put them higher, and DFT didn't calculate them, so one may still be lower."]}, "run_times": {"this_property": ["Our DFT code, r²SCAN single point (28 atoms, 18 k-points): 24 s on 4 vCPUs (AMD EPYC).", "Our DFT code, HSE06 single point with band energies (28 atoms, 18 k-points, bands at 1 k-point): 2.7 min on 32 vCPUs (AMD EPYC).", "Our DFT code, r²SCAN single point with band energies (28 atoms, 32 k-points, bands at 4 k-points): 13 s on 16 vCPUs (AMD EPYC).", "Our DFT code, r²SCAN DFPT Γ-point phonons, permittivity and Born charges with their ground state (28 atoms, 24 k-points, further k-points of its own for the field's response): 5.5 min on 16 vCPUs (AMD EPYC).", "pydefect, finite-size charge corrections, 68 runs: 2 to 6 s each on 4 vCPUs, summing to 3.2 min.", "Its runs, timed or not, include those on the perfect crystal, and the semilocal search for the defect's structures."]}}